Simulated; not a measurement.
{"formula": "LuAgW2O8", "space_group": "C2/m", "property": "orbital make-up of the electronic states", "method": {"name": "r²SCAN, with Löwdin's projections of the states", "program": "our DFT code", "known_error": "In our tests on 61 crystals, our DFT code and VASP agreed within 0.05 eV on a centre and 1 point on a share nine times in ten, but another choice of orbitals often changes a share by 10 to 60% of itself, and typically moves a centre by 0.1 eV, or by 0.3 for an early metal's d and 0.7 for a metal's p."}, "notes": ["Our DFT code projects the states on free atoms' orbitals, made orthogonal by Löwdin's method, and our own script averages over energy, so counts and shares are approximate.", "A shell's centre is the mean energy of the middle 80% of its filled states, over all its element's atoms, and its marks are the means around their 10% and 90% points. Its count includes its share of the bonds, so a formally empty shell has one too.", "What a shell has below the lowest energy that is counted, as in the 2s bands of N, O and F, is left out, so its count can be short.", "Energies are from the valence-band top, and states are counted down to −12 eV. A shell may have gaps between its marks, so its centre is a mean and needn't be a level. Weight in a distant band can pull a mark far out, and the centre too.", "The shares of the highest filled and the lowest empty state are means over any states that are degenerate with them. Those within 0.3 eV can differ, since a flatter band nearby can outweigh that state.", "The rest of the states lies in shells that aren't named, such as most elements' outer s, or in no orbital, as between the atoms. Most metals' empty p shells aren't projected on, so their neighbours' counts and shares take in part of that weight.", "The d shell of Lu is wide enough to take in part of the neighbours' states, so its weight in the filled states can be too high.", "r²SCAN puts Lu's filled 4f levels too high, so their centre is too shallow.", "These states are calculated without spin–orbit coupling, which would split Lu 4f and W 5d.", "The remaining notes are on the crystal's structure and ground state.", "r²SCAN puts Cu's and Ag's filled d levels too high, so such a compound's gap is typically 0.8 to 1.5 eV too narrow, and can close.", "With spin–orbit coupling a gap in r²SCAN is usually too narrow, so it needn't be nearer the real one than the gap without."], "structure": {"cell": {"a": 9.77, "b": 10.635, "c": 7.157, "beta": 126.96}, "sites": [["Ag", "4i", 0.181, 0, 0.5182], ["Lu", "4g", 0, 0.1938, 0], ["W", "4h", 0, 0.3326, 0.5], ["W", "4i", 0.293, 0, 0.0295], ["O", "4i", 0.0577, 0, 0.8673], ["O", "4i", 0.4774, 0, 0.6616], ["O", "8j", 0.0471, 0.2326, 0.3477], ["O", "8j", 0.1692, 0.3687, 0.088], ["O", "8j", 0.2277, 0.3744, 0.7545]], "relaxed_in": "r²SCAN", "starting_structure": "a calculated one from the Materials Project"}, "values": {"filled_shells": {"Ag 4d": {"electrons_per_atom": 9.9, "centre_eV": -1.12, "lower_mark_eV": -2.8, "upper_mark_eV": -0.3}, "Lu 5d": {"electrons_per_atom": 1.1, "centre_eV": -3.81, "lower_mark_eV": -5.7, "upper_mark_eV": -1.6}, "Lu 4f": {"electrons_per_atom": 14.0, "centre_eV": -2.35, "lower_mark_eV": -2.8, "upper_mark_eV": -2.0}, "W 5d": {"electrons_per_atom": 3.1, "centre_eV": -4.66, "lower_mark_eV": -6.0, "upper_mark_eV": -2.4}, "O 2p": {"electrons_per_atom": 4.8, "centre_eV": -3.0, "lower_mark_eV": -5.5, "upper_mark_eV": -0.9}}, "shares_within_0.3_eV_of_the_valence_band_top_percent": {"Ag 4d": 55, "O 2p": 40, "W 5d": 2, "the rest": 3}, "shares_within_0.3_eV_of_the_conduction_band_bottom_percent": {"W 5d": 59, "O 2p": 24, "Lu 5d": 5, "the rest": 11}, "shares_of_the_highest_filled_state_percent": {"Ag 4d": 48, "O 2p": 48, "the rest": 3}, "shares_of_the_lowest_empty_state_percent": {"W 5d": 53, "O 2p": 25, "Lu 5d": 10, "Ag 4d": 1, "the rest": 11}}, "ground_state": {"method": "r²SCAN", "program": "our DFT code", "energy_above_hull_meV_per_atom": 0, "magnetic_order": "none"}, "run_times": {"this_property": ["Our DFT code, r²SCAN single point with density of states (24 atoms, 80 k-points, 810-point k-mesh for the density of states): 94 s on 16 vCPUs (Intel Xeon)."]}}